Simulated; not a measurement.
{"formula": "BaCaPd8B2", "space_group": "P6/mmm", "property": "electric field gradients and quadrupole couplings", "method": {"name": "r²SCAN", "program": "our DFT code", "known_error": "In our tests on 74 crystals, 83 quadrupole couplings of various elements lay typically 10% from the measured ones, and within 25% four times in five, though small ones can be far off."}, "notes": ["The gradients are for atoms at rest. Vzz is the tensor's principal value of largest size. A coupling is the size of eQVzz/h, for the isotope's tabulated quadrupole moment Q (Stone, IAEA, INDC(NDS)-0833, 2021). A site's number counts its element's sites in the structure's order."], "caution": "Some of these results are doubtful; see the notes after them.", "values": {"sites": {"Ba": {"Vzz_1e21_V_per_m2": 8.41, "asymmetry": 0.0, "isotope": "137Ba", "quadrupole_coupling_size_MHz": 48.0, "highest_NQR_line_MHz": 24.0}, "Ca": {"Vzz_1e21_V_per_m2": 3.17, "asymmetry": 0.0, "isotope": "43Ca", "quadrupole_coupling_size_MHz": 3.12, "highest_NQR_line_MHz": 0.67}, "Pd1": {"Vzz_1e21_V_per_m2": -7.44, "asymmetry": 0.0, "isotope": "105Pd", "quadrupole_coupling_size_MHz": 119, "highest_NQR_line_MHz": 35.6}, "Pd2": {"Vzz_1e21_V_per_m2": -10.1, "asymmetry": 0.64, "isotope": "105Pd", "quadrupole_coupling_size_MHz": 162, "highest_NQR_line_MHz": 45.4}, "B": {"Vzz_1e21_V_per_m2": -0.66, "asymmetry": 0.0, "Vzz_axis": "along c", "isotope": "11B", "quadrupole_coupling_size_MHz": 0.648, "highest_NQR_line_MHz": 0.324}}}, "structure": {"cell": {"a": 5.535, "c": 7.528}, "sites": [["Ba", "1a", 0, 0, 0], ["Ca", "1b", 0, 0, 0.5], ["Pd", "2c", "1/3", "2/3", 0], ["Pd", "6i", 0.5, 0, 0.3084], ["B", "2d", "1/3", "2/3", 0.5]], "relaxed_in": "r²SCAN", "starting_structure": "a guess, made by putting other elements into another crystal's structure, and relaxing or resizing it with learned potentials"}, "ground_state": {"method": "r²SCAN", "program": "our DFT code", "energy_above_hull_meV_per_atom": 0, "magnetic_order": "none"}, "notes_on_the_results": {"notes": ["By Löwdin's projections, B's p orbital along the axis of Vzz holds 0.92 electrons, and the two across it 0.78 each on average. These counts move charge from anions to cations, so they compare only between sites with like neighbours, and to about 0.03 electron. In our tests an imbalance of under 0.2 electron followed the gradient poorly.", "The gradient at Pd1 and Pd2 is what is left of large parts that cancel. In our repeats of gradients over 0.3 × 10²¹ V/m² that passed our other checks, our DFT code's and VASP's sizes differed by over a quarter at 3 of 36 sites of Pd and 12 of 55 of Pt.", "At Ba, Ca, Pd1 and Pd2, a coarser mesh of k-points may change the gradient by up to a quarter, or by 0.04 × 10²¹ V/m² where it is small."]}, "run_times": {"this_property": ["Our DFT code, r²SCAN single point with electric field gradients (12 atoms, 1,296 k-points): 11 s on 16 vCPUs (AMD EPYC).", "Our DFT code, r²SCAN single point with electric field gradients (12 atoms, 567 k-points): 21 s on 4 vCPUs (AMD EPYC).", "Our DFT code, r²SCAN single point (12 atoms, 567 k-points): 29 s on 4 vCPUs (AMD EPYC).", "Together these used 6.3 vCPU-minutes."]}}